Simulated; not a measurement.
{"formula": "CrMn2Fe5", "space_group": "I4/mmm", "property": "optical response and colour of a metal", "method": {"name": "r²SCAN", "program": "dft", "known_error": "In our tests on 21 metals, its reflectance near 633 nm missed the measured one by 4 percentage points in the median, but by 19 to 28 in copper, TiN and AuAl₂, and in an earlier test by 38 in VN."}, "notes": ["The spectrum is that of independent particles, without local fields or spin–orbit coupling. The free electrons' damping isn't calculated, but taken as 0.1 eV. The transitions between bands are smeared by 0.1 eV, and their lifetimes, which would smooth peaks and dips, are left out.", "A reflectance is a flat surface's at normal incidence, and the colour is that of its mirror reflection in daylight. They and ε are means over polarisations. The film is free-standing and has that mean ε, and the sunlight is AM1.5G. The sphere is far smaller than the wavelength, and a value for a range is a mean over photon energy. The dip is the lowest clear local minimum from 390 to 750 nm, and its place is only rough.", "These are the figures of the magnetic order that is given, and can change much with that order. The plasma energy and colour can be far off if the moments are false.", "The lowest plasmon is taken as the first energy at which ε₁ rises through zero with an ε₂ under 2, or under 5 if that zero is sharp. The strongest peak of energy loss can lie far higher. Over 8 eV ε₁ often grazes zero, so the plasmon can be many eV wide, and another zero could have counted. Its energy hasn't been tested against measurement.", "The remaining notes are on the crystal's structure and ground state.", "r²SCAN puts the magnetic metals Cr, Fe and Co too low in energy beside many of their compounds, so one that has been made can seem unstable, most of all where that element is among its competing phases.", "r²SCAN can give a metal moments that are too large, or that the real one lacks, and can choose the wrong order."], "structure": {"cell": {"a": 5.891, "c": 5.68}, "sites": [["Cr", "2a", 0, 0, 0], ["Mn", "4c", 0, 0.5, 0], ["Fe", "2b", 0, 0, 0.5], ["Fe", "8f", 0.25, 0.25, 0.25]], "relaxed_in": "r²SCAN", "starting_structure": "a calculated one from the Alexandria database"}, "values": {"unscreened_plasma_energy_of_free_electrons_eV": 4.02, "polarisation_of_plasmon_and_onset": "none, as they are those of the mean ε", "lowest_plasmon_eV": 9.0, "interband_onset_eV": null, "reflectance_percent": {"450 nm": 50, "550 nm": 54, "633 nm": 59, "650 nm": 60}, "permittivity_at_633_nm": {"ε1": -4.9, "ε2": 22}, "dip_in_reflectance": {"wavelength_nm": 450, "reflectance_percent": 50}, "interband_ε2": {"0.5 eV": 92, "0.75 eV": 49, "1 eV": 38, "1.25 eV": 33, "1.5 eV": 30, "2 eV": 21, "3 eV": 19, "5 eV": 7.5}, "plasmonic_quality_−ε1/ε2_at_633_nm": 0.23, "colour_CIELAB": {"L*": 79, "a*": 4, "b*": 3, "C*": 5}, "sunlight_absorbed_by_an_opaque_piece_percent": 38, "daylight_through_a_10_nm_film_percent": 24, "width_of_hyperbolic_range_eV": 0.0, "absorption_of_a_small_sphere_in_water_um2_per_um3": {"400 to 700 nm": 14, "700 to 1350 nm": 4.6}, "mean_interband_ε2_from_800_to_2500_nm": 44}, "ground_state": {"method": "r²SCAN", "program": "dft", "energy_above_hull_meV_per_atom": 163, "magnetic_order": "ferrimagnetic"}, "notes_on_the_results": {"notes": ["The mean ε₁ first rises through zero at 2.42 eV, but with an ε₂ of 17 that is too damped to count as a plasmon. The lowest zero that is sharp, or has little loss, is the plasmon at 9.00 eV.", "The mean ε₂ of the transitions between bands is already over 1 at 0.3 eV, the lowest energy that is looked at, so no onset is given. A clear window, in which it stays under 1 just above the plasmon, is looked for only where the plasmon lies under 5 eV.", "At 633 nm, depending on the polarisation, it reflects 60% across c and 58% along c, a contrast of 2 points.", "The absorption of a small sphere of it in water has no strong, clear peak between 0.5 and 5 eV, but rises to 68 μm² per μm³ by 5 eV. The sphere's plasmon needs ε₁ near −3.5 and a small ε₂.", "From 2.35 eV to 2.61 eV, ε₁ is negative for one polarisation and positive for another, and that is the widest of several such stretches. But to count as hyperbolic it has to be larger in size than ε₂ in both, and no such range is 0.05 eV wide. Within that stretch it comes nearest at 2.39 eV, where ε is −0.96 + 18i across c and 0.95 + 15i along c."]}, "run_times": {"this_property": ["r²SCAN single point with independent-particle optics (8 atoms, 864 k-points, 144 bands, k·p interpolation between the k-points, spin-polarised): 7.4 min on 4 vCPUs (Intel Xeon)."]}}